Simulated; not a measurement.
{"formula": "GaTeF", "space_group": "Pnnm", "property": "lattice thermal conductivity", "of": {"temperature_K": 300}, "method": {"name": "the phonons' Boltzmann equation with three-phonon, four-phonon and isotope scattering, and wave-like tunnelling between branches, on forces from r²SCAN+rVV10", "program": "The DFT code, phono3py 4.13 and FourPhonon 1.3, with our own scripts for the force constants", "known_error": "In our test of r²SCAN+rVV10 near 300 K on 14 crystals of layers or chains, and none of molecules, it was typically a factor of 1.4 from the measured value, and mostly too high."}, "notes": ["The crystal is taken as perfectly ordered, and any mixing of its elements on one kind of site, as in a solid solution, would usually lower the conductivity, and greatly if their masses differ widely.", "The conductivity is a mean over directions, for the perfect lattice as it is at 0 K, whether or not that survives to this temperature.", "The force constants were fitted to the forces in 118 randomly displaced supercells, with Born charges found by perturbation theory with r²SCAN.", "Across weak bonds the value is the least sure: in three layered crystals, other random supercells moved it by 11 to 24%, and the ratio of the best direction to the worst by up to 37%.", "The strongest bonds set the cubic forces' share, which says little of a loosely held atom.", "The carriers' medians are weighted by the heat that each mode carries, and that of the free path needn't be the product of the other two. These medians follow whichever modes still carry the heat, so more scattering can raise them.", "The carriers' speed along a direction is only its part that way, and the figures that name no direction are of the mean.", "Branches are counted from the lowest at each wavevector.", "The phonons' mesh has 715 wavevectors, and a listed mode's share of the heat is that of all its equivalent wavevectors together. The modes nearest Γ also stand for the longer waves that the mesh misses, so their shares, and those of the lowest frequencies, depend on the mesh. The four-phonon rates are sampled at random, so the lifetime and share of a mode that is scattered mostly that way can be far off.", "Tunnelling between branches is in the conductivity, and is left out of the shares of the heat and of the medians.", "Wavevectors q are in the reciprocal axes of the conventional cell.", "The values leave out spin–orbit coupling.", "The remaining notes are on the crystal's structure and ground state.", "The gap in r²SCAN+rVV10 is typically 20 to 30% too narrow, by our tests.", "With spin–orbit coupling a gap in r²SCAN+rVV10 is usually too narrow, so it needn't be nearer the real one than the gap without."], "values": {"conductivity_W_per_m_K": 1.9, "conductivity_by_axis_W_per_m_K": {"a": 1.6, "b": 0.99, "c": 3.1}, "isotopically_pure_conductivity_W_per_m_K": 1.9, "conductivity_in_100_nm_grains_W_per_m_K": 1.4, "conductivity_by_axis_within_one_100_nm_grain_W_per_m_K": {"a": 1.2, "b": 0.7, "c": 2.4}, "frequency_below_which_heat_is_carried_in_100_nm_grains_cm-1": {"50%": 45, "90%": 96}, "percent_of_heat_by_the_lowest_three_branches_in_100_nm_grains": 41, "lattice_thermal_diffusivity_mm2_per_s": 1.2, "isochoric_heat_capacity_MJ_per_m3_K": 1.65, "heat_carriers": {"median_free_path_nm": 18, "median_speed_km_per_s": 1.6, "median_lifetime_ps": 10, "percent_of_heat_capacity_that_carries_half_the_heat": 1.5}, "heat_carriers_along_the_best_direction": {"median_speed_km_per_s": 1.5, "median_lifetime_ps": 8.8, "percent_of_heat_capacity_that_carries_half_the_heat": 1.3}, "heat_carriers_along_the_worst_direction": {"median_speed_km_per_s": 1.2, "median_lifetime_ps": 24, "percent_of_heat_capacity_that_carries_half_the_heat": 0.24}, "frequency_below_which_heat_is_carried_cm-1": {"50%": 35, "90%": 86}, "percent_of_heat_by_frequency_cm-1": {"0 to 20": 25, "20 to 40": 30, "40 to 60": 19, "60 to 80": 15, "80 to 100": 4, "100 to 120": 0, "120 to 140": 1, "140 to 160": 1, "160 to 180": 1, "over 180": 5}, "percent_of_heat_by_branch": {"1": 17, "2": 19, "3": 15, "4": 8, "5": 11, "6": 6, "7 to 36": 24}, "modes_that_carry_the_most_heat": [{"branch": 3, "at": "q = (1/11, 0, 0)", "equivalent_wavevectors": 2, "frequency_cm-1": 15, "speed_km_per_s": 2.6, "lifetime_ps": 120, "percent_of_heat": 3.4}, {"branch": 2, "at": "q = (1/11, 0, 1/13)", "equivalent_wavevectors": 4, "frequency_cm-1": 15, "speed_km_per_s": 1.7, "lifetime_ps": 110, "percent_of_heat": 2.6}, {"branch": 4, "at": "q = (1/11, 1/5, 1/13)", "equivalent_wavevectors": 8, "frequency_cm-1": 33, "speed_km_per_s": 3.0, "lifetime_ps": 15, "percent_of_heat": 1.9}, {"branch": 2, "at": "q = (0, 0, 1/13)", "equivalent_wavevectors": 2, "frequency_cm-1": 14, "speed_km_per_s": 2.4, "lifetime_ps": 68, "percent_of_heat": 1.9}, {"branch": 3, "at": "q = (0, 1/5, 0)", "equivalent_wavevectors": 2, "frequency_cm-1": 15, "speed_km_per_s": 2.6, "lifetime_ps": 62, "percent_of_heat": 1.7}, {"branch": 3, "at": "q = (1/11, 1/5, 0)", "equivalent_wavevectors": 4, "frequency_cm-1": 21, "speed_km_per_s": 2.4, "lifetime_ps": 38, "percent_of_heat": 1.6}, {"branch": 2, "at": "q = (0, 1/5, 1/13)", "equivalent_wavevectors": 4, "frequency_cm-1": 16, "speed_km_per_s": 2.1, "lifetime_ps": 45, "percent_of_heat": 1.5}, {"branch": 1, "at": "q = (1/11, 1/5, 1/13)", "equivalent_wavevectors": 8, "frequency_cm-1": 16, "speed_km_per_s": 1.7, "lifetime_ps": 40, "percent_of_heat": 1.5}], "heat_capacity_weighted_anharmonic_linewidth_percent_of_frequency": 3.2, "that_linewidth_without_four_phonon_scattering_percent": 1.3, "cubic_forces_at_classical_thermal_displacements_percent_of_harmonic": 19, "four_phonon_percent_of_heat_carrying_phonons_scattering": 24, "tunnelling_percent_of_conductivity": 5}, "structure": {"cell": {"a": 5.364, "b": 12.449, "c": 4.113}, "sites": [["Ga", "4g", -0.0107, 0.1763, 0], ["Te", "4g", 0.2008, 0.3667, 0], ["F", "4g", 0.2329, 0.0777, 0]], "relaxed_in": "r²SCAN+rVV10", "starting_structure": "a calculated one from the Open Quantum Materials Database"}, "ground_state": {"method": "r²SCAN+rVV10", "program": "dft", "energy_above_hull_meV_per_atom": 98, "magnetic_order": "none"}, "notes_on_the_results": {"notes": ["The conductivity would be 57% higher without four-phonon scattering, and 3% lower in the relaxation-time approximation. The rise without four-phonon scattering is more than those collisions' share suggests, partly since it rests on modes with little other scattering, which are sampled coarsely.", "Our own correction for the longest sound waves, which phono3py's mesh samples poorly, gives 11% of the conductivity.", "The grains' walls are taken to scatter every phonon. The conductivity in grains includes 0.09 W/(m K) of tunnelling, which was calculated again with the walls' scattering added to the modes' widths. The values by axis within one grain include tunnelling.", "Tunnelling isn't calculated again for the mean values without four-phonon scattering and with one isotope of each element, but is held at 0.09 W/(m K).", "By the fitted force constants, the lowest optical mode at Γ is 25 cm⁻¹, moving the atoms mostly along a, with 63% of its kinetic energy on Te and 30% on Ga; and the lowest mode of the waves that double the cell, at q = (0, 1/2, 0), is 19 cm⁻¹, moving the atoms mostly along a, with 61% of its kinetic energy on Te and 31% on Ga. Under 40 cm⁻¹ the fit can be off by tens of cm⁻¹, and can hide a weak instability. A mode can be low because its atoms are heavy, so these shares needn't show which atom is held most loosely.", "A separate calculation of its harmonic spectrum, by frozen waves, found no imaginary mode at its own wavevectors."]}, "run_times": {"this_property": ["Drawing of randomly displaced supercells: 2 s on 4 vCPUs (Intel Xeon).", "r²SCAN+rVV10 single point, 80 runs: from 5 s (48 atoms, 4 k-points) to 21 s (60 atoms, 2×2×2 k-mesh) on 16 vCPUs, summing to 14 min.", "r²SCAN+rVV10 single point, 42 runs: from 13 s (48 atoms, 2 k-points) to 25 s (48 atoms, 3 k-points) on 4 vCPUs (Intel Xeon), summing to 12 min.", "r²SCAN DFPT permittivity and Born charges with their ground state (12 atoms, 60 k-points, 320-point k-mesh for the density and further k-points of its own for the field's response): 61 s on 16 vCPUs (Intel Xeon).", "phono3py and FourPhonon, phonon Boltzmann transport with three-phonon scattering and randomly sampled four-phonon processes, after a fit of force constants to given forces (12 atoms, 715 three-phonon q-points): 2.9 min on 16 vCPUs (AMD EPYC).", "Together these used 5.7 vCPU-hours."]}}